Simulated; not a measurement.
{"material": "amorphous SiO₂/largely crystalline HfO₂ with an oxide layer of 50% V and 50% Y", "family": "dipole layers between amorphous silica and largely crystalline hafnia", "design": {"dopant": "V", "codopant": "Y", "share": 50}, "added_cations_1e14_per_cm2": {"V": 3.63, "Y": 3.63}, "method": "Learned potentials made this structure. NEP89 quenched the two films, and PET-MAD relaxed them, and then, with every mass set to 25 u, melted the middle of the stack at 5000 K, held it at 3200 K for 4.5 ps, cooled it to 1400 K in 9 ps and then to 100 K, and relaxed it. r²SCAN at 500 eV (PAW, Γ point, dipole correction) then relaxed it for up to 12 steps, towards 0.12 eV/Å. Atoms tagged 0 stayed where the potentials put them, and those tagged 2 moved as one body. The undoped stacks' and crystalline oxides' values were calculated beforehand in the DFT code, with the same PAW files. A threshold shift is the vacuum step of a blank, which is the same stack with a layer of HfO₂, less this stack's.", "check_against_measurements": "This method missed its check: for six elements, differences between mean shifts were 0.32 V off, where 0.25 was allowed and predicting no change gives 0.44. That supports a large change's direction, and not its size. The other quantities are unchecked. No measured shift was compared for V. Measured with Y alone, in other stacks: −0.14 V for 0.1 nm of its oxide, and −0.22 V for 0.7 nm (Zheng et al., IEEE Transactions on Electron Devices, 2022).", "limits": "There is no silicon channel, gate metal or fixed charge, and the layer was put at the interface by hand. The potentials have no explicit long-range electrostatics. PET-MAD's energies favour large dipoles more than r²SCAN's do, so it probably exaggerates differences between layers. The slab's free faces can set its gap. The melt's height is fixed by an assumed volume for each oxide, which the added thickness mostly repeats.", "note": "This is one small glass. Its step scatters from glass to glass by 0.6 to 1.2 V, depending on the layer, so only the mean of many is a prediction. A state's shares are as the DFT code divides it among the atoms, and another division would give other shares.", "zero_of_the_shifts": "The blank only adds HfO₂ to HfO₂, which should shift nothing, yet its vacuum step lies 0.26 ± 0.05 V from that of the stack with no layer, for an unknown cause. So the zero of these shifts is unsure by about that much, and those from the blank were mostly more negative than the measured ones. This layer's mean shift is negative from the blank and positive from the stack with no layer, so the calculation doesn't show which way it moves a threshold.", "threshold_shift_of_all_cells_V": {"mean": -0.261, "standard_error": 0.068, "cells": 127, "mean_from_the_stack_with_no_layer": 0.007}, "r2SCAN": {"vacuum_step_hafnia_less_silica_eV": -0.87, "slab_gap_eV": 2.319, "highest_filled_state_shares": {"O": 0.94, "Si": 0.0, "Hf": 0.04, "Y": 0.01, "V": 0.0}, "lowest_empty_state_shares": {"O": 0.27, "Si": 0.02, "Hf": 0.01, "Y": 0.01, "V": 0.7}, "threshold_shift_V": -0.406, "largest_force_left_eV_per_angstrom": 0.072, "dopants": {"V": {"effective_coordination_number": 3.76, "oxygen_bond_angstrom": 1.7, "share_of_its_oxygens_on_Si": 0.25, "share_of_its_oxygens_on_Hf": 0.38}, "Y": {"effective_coordination_number": 4.74, "oxygen_bond_angstrom": 2.231, "share_of_its_oxygens_on_Si": 0.5, "share_of_its_oxygens_on_Hf": 0.33}}, "Si_O_Si_bridges": 42, "oxygens_on_one_Si": 12, "O_O_bonds": 0}, "structure_from_the_learned_potentials": {"cell_angstrom": [10.5, 10.5, 30.0], "elements": "O O O O O O Si O Si Si Si O O O O O Si Si Si O O O O O O Si Si Si O O O Si O O O O Si O O O O Si O O O O Si Si O O Si Si O O Si O O O O O Si Si Si Si O O O Si O O O Si O O Hf O O Hf Hf Hf O O O Hf O O O O Hf O O O Hf O O Hf O O O O Hf O Hf O O Hf O O O O O O Hf Hf Hf O Hf Hf O O O Hf Hf O Hf O O O Hf O Hf O O O O O O O O Hf Hf O O Hf O O O Y O Y O Y O O V Y O O O O O O V V O V O O", "tags": "010001100100101110101101100111011110100001101111011100001100000110101010222211121121122122122121222111221222211122111111122211121211212121222211111111111111111111111111", "positions_angstrom": [[2.609, 7.785, 8.44], [6.673, 5.83, 12.28], [5.663, 5.964, 8.657], [4.306, 8.141, 6.492], [8.296, 1.01, 6.328], [7.236, 8.561, 12.152], [6.772, 1.914, 14.138], [8.242, 5.737, 7.652], [5.286, 4.387, 8.591], [9.644, 4.673, 13.174], [10.488, 8.053, 6.606], [6.395, 3.799, 7.581], [0.229, 3.564, 13.532], [2.153, 3.563, 5.872], [5.26, 3.733, 10.058], [1.117, 9.739, 9.728], [1.15, 8.264, 17.268], [8.825, 5.439, 6.166], [1.262, 8.193, 9.27], [3.838, 4.085, 7.929], [4.202, 1.372, 9.733], [0.446, 4.662, 10.317], [0.274, 1.742, 6.162], [8.552, 3.799, 12.196], [5.108, 7.508, 11.109], [6.728, 1.001, 6.659], [0.624, 3.317, 6.406], [4.639, 10.408, 14.618], [7.578, 6.949, 10.019], [4.001, 2.644, 12.114], [6.477, 1.127, 8.286], [5.453, 0.435, 9.346], [0.063, 7.046, 17.333], [6.201, 0.024, 10.722], [4.757, 9.175, 15.678], [6.797, 8.0, 7.676], [1.119, 3.428, 9.489], [1.538, 8.068, 6.088], [9.853, 0.628, 8.356], [2.889, 5.972, 6.416], [6.051, 10.086, 6.235], [0.957, 5.793, 11.342], [0.683, 1.97, 9.979], [4.785, 4.361, 5.512], [5.543, 1.225, 14.907], [2.645, 3.488, 10.008], [4.009, 2.774, 10.539], [0.016, 0.489, 9.826], [9.567, 6.902, 5.868], [9.575, 0.354, 11.103], [6.484, 10.009, 12.215], [6.658, 7.211, 11.358], [9.976, 4.324, 5.836], [4.895, 9.647, 8.556], [7.15, 6.618, 8.469], [6.222, 2.207, 5.675], [2.811, 3.266, 15.496], [1.332, 7.22, 10.61], [7.487, 4.775, 5.403], [0.604, 3.731, 7.96], [3.409, 4.463, 6.395], [5.507, 8.925, 7.238], [6.265, 3.812, 5.961], [7.31, 4.569, 13.035], [2.293, 5.436, 12.205], [0.049, 7.833, 8.258], [2.121, 9.117, 12.591], [2.859, 7.511, 6.856], [8.404, 5.139, 14.153], [9.984, 9.557, 6.257], [7.286, 0.782, 12.985], [9.77, 0.587, 6.749], [8.914, 3.66, 22.583], [1.921, 8.911, 22.59], [7.164, 10.325, 23.069], [3.664, 1.265, 24.597], [0.179, 4.806, 20.954], [3.772, 1.011, 19.178], [1.97, 3.654, 20.367], [5.416, 2.412, 24.171], [3.691, 4.892, 20.896], [9.844, 3.986, 16.407], [3.67, 8.956, 24.548], [0.067, 0.889, 18.522], [8.95, 10.21, 19.05], [1.918, 6.19, 22.781], [7.167, 6.516, 24.593], [3.521, 7.645, 20.625], [7.166, 5.075, 23.067], [1.917, 3.662, 22.586], [1.461, 1.406, 12.62], [5.419, 3.658, 22.584], [3.666, 10.324, 23.072], [7.142, 9.758, 20.854], [8.916, 8.909, 22.587], [7.11, 5.863, 18.458], [0.168, 6.516, 24.595], [5.415, 0.938, 22.783], [7.167, 1.266, 24.593], [5.498, 2.092, 18.819], [0.014, 6.145, 19.192], [7.261, 4.145, 17.067], [8.915, 2.413, 24.168], [3.668, 3.707, 24.542], [5.306, 4.802, 18.886], [1.918, 7.66, 24.173], [1.917, 0.939, 22.782], [0.166, 1.267, 24.595], [3.668, 6.514, 24.593], [3.931, 6.884, 14.362], [8.954, 4.872, 18.972], [3.667, 2.386, 20.678], [0.166, 10.326, 23.071], [3.667, 5.075, 23.067], [9.056, 8.873, 20.54], [0.161, 10.096, 20.994], [5.537, 3.451, 20.386], [3.815, 6.206, 19.243], [3.518, 0.985, 17.049], [7.238, 6.946, 16.91], [6.322, 3.384, 13.542], [5.417, 7.662, 24.169], [1.916, 2.412, 24.171], [0.166, 8.957, 24.546], [5.282, 8.797, 20.494], [1.869, 0.17, 19.164], [2.58, 2.847, 18.478], [8.916, 0.936, 22.78], [1.903, 9.003, 20.428], [5.415, 8.91, 22.584], [7.043, 0.708, 18.775], [7.167, 4.754, 20.916], [5.417, 6.187, 22.778], [0.192, 2.434, 19.929], [7.164, 8.958, 24.543], [5.137, 9.816, 13.149], [7.166, 3.709, 24.545], [4.084, 6.72, 17.141], [0.164, 3.708, 24.542], [0.166, 5.076, 23.068], [8.917, 7.662, 24.172], [8.917, 6.188, 22.781], [0.278, 7.627, 20.504], [8.91, 3.503, 20.47], [3.08, 0.348, 14.524], [7.396, 2.212, 20.405], [7.247, 10.288, 17.086], [9.669, 1.505, 12.904], [8.168, 2.178, 14.921], [2.465, 3.38, 13.364], [10.252, 5.976, 12.423], [3.4, 7.409, 12.283], [2.118, 8.051, 18.561], [2.104, 8.193, 15.925], [1.677, 10.456, 13.501], [8.513, 8.6, 17.172], [0.204, 9.57, 17.278], [1.89, 5.308, 19.077], [8.732, 2.002, 17.949], [0.847, 1.658, 16.804], [8.54, 7.432, 19.206], [0.13, 10.349, 14.137], [2.449, 2.267, 16.832], [8.505, 3.146, 16.565], [5.26, 10.073, 18.973], [3.789, 7.69, 15.824], [3.655, 10.151, 20.937], [5.75, 7.188, 19.452]]}, "structure_after_r2SCAN": {"cell_angstrom": [10.5, 10.5, 30.0], "elements": "O O O O O O Si O Si Si Si O O O O O Si Si Si O O O O O O Si Si Si O O O Si O O O O Si O O O O Si O O O O Si Si O O Si Si O O Si O O O O O Si Si Si Si O O O Si O O O Si O O Hf O O Hf Hf Hf O O O Hf O O O O Hf O O O Hf O O Hf O O O O Hf O Hf O O Hf O O O O O O Hf Hf Hf O Hf Hf O O O Hf Hf O Hf O O O Hf O Hf O O O O O O O O Hf Hf O O Hf O O O Y O Y O Y O O V Y O O O O O O V V O V O O", "tags": "010001100100101110101101100111011110100001101111011100001100000110101010222211121121122122122121222111221222211122111111122211121211212121222211111111111111111111111111", "positions_angstrom": [[2.609, 7.785, 8.44], [6.615, 5.852, 12.23], [5.663, 5.964, 8.657], [4.306, 8.141, 6.492], [8.296, 1.01, 6.328], [7.258, 8.567, 12.126], [6.842, 1.909, 14.066], [8.242, 5.737, 7.652], [5.286, 4.387, 8.591], [9.615, 4.676, 13.022], [10.488, 8.053, 6.606], [6.395, 3.799, 7.581], [0.208, 3.556, 13.328], [2.153, 3.563, 5.872], [5.249, 3.729, 10.052], [1.151, 9.782, 9.675], [1.42, 8.241, 17.072], [8.825, 5.439, 6.166], [1.264, 8.227, 9.25], [3.838, 4.085, 7.929], [4.195, 1.364, 9.708], [0.453, 4.715, 10.275], [0.274, 1.742, 6.162], [8.51, 3.87, 12.017], [5.142, 7.583, 10.996], [6.728, 1.001, 6.659], [0.624, 3.317, 6.406], [4.708, 10.419, 14.578], [7.608, 6.946, 10.004], [4.003, 2.629, 12.09], [6.477, 1.127, 8.286], [5.454, 0.434, 9.337], [0.341, 7.024, 17.146], [6.237, 0.044, 10.687], [4.908, 9.151, 15.581], [6.797, 8.0, 7.676], [1.095, 3.44, 9.494], [1.538, 8.068, 6.088], [9.853, 0.628, 8.356], [2.889, 5.972, 6.416], [6.051, 10.086, 6.235], [0.952, 5.844, 11.304], [0.605, 2.009, 10.024], [4.785, 4.361, 5.512], [5.63, 1.224, 14.855], [2.624, 3.462, 10.008], [4.003, 2.759, 10.519], [0.018, 0.495, 9.818], [9.567, 6.902, 5.868], [9.584, 0.285, 11.086], [6.514, 10.019, 12.174], [6.666, 7.235, 11.321], [9.976, 4.324, 5.836], [4.895, 9.647, 8.556], [7.15, 6.618, 8.469], [6.222, 2.207, 5.675], [2.993, 3.284, 15.334], [1.318, 7.272, 10.59], [7.487, 4.775, 5.403], [0.604, 3.731, 7.96], [3.409, 4.463, 6.395], [5.507, 8.925, 7.238], [6.265, 3.812, 5.961], [7.287, 4.572, 12.927], [2.298, 5.479, 12.14], [0.049, 7.833, 8.258], [2.154, 9.124, 12.521], [2.859, 7.511, 6.856], [8.399, 5.11, 14.035], [9.984, 9.557, 6.257], [7.346, 0.771, 12.926], [9.77, 0.587, 6.749], [9.188, 3.666, 22.367], [2.196, 8.917, 22.374], [7.439, 10.33, 22.852], [3.939, 1.271, 24.381], [0.43, 4.82, 20.74], [4.048, 1.017, 18.989], [2.236, 3.67, 20.169], [5.69, 2.418, 23.955], [3.962, 4.902, 20.686], [10.043, 3.976, 16.153], [3.944, 8.962, 24.332], [0.328, 0.867, 18.375], [9.207, 10.182, 18.831], [2.192, 6.195, 22.564], [7.442, 6.521, 24.377], [3.794, 7.655, 20.423], [7.44, 5.08, 22.851], [2.191, 3.667, 22.37], [1.507, 1.378, 12.599], [5.694, 3.664, 22.368], [3.94, 10.33, 22.856], [7.415, 9.764, 20.628], [9.19, 8.915, 22.371], [7.374, 5.878, 18.263], [0.442, 6.521, 24.379], [5.689, 0.943, 22.567], [7.441, 1.272, 24.377], [5.766, 2.102, 18.622], [0.258, 6.135, 18.995], [7.481, 4.145, 16.909], [9.19, 2.418, 23.952], [3.942, 3.713, 24.326], [5.559, 4.817, 18.687], [2.193, 7.666, 23.957], [2.191, 0.945, 22.566], [0.44, 1.273, 24.379], [3.943, 6.519, 24.377], [4.159, 6.859, 14.15], [9.223, 4.849, 18.742], [3.926, 2.4, 20.478], [0.441, 10.332, 22.855], [3.941, 5.08, 22.851], [9.33, 8.864, 20.332], [0.424, 10.113, 20.757], [5.797, 3.469, 20.177], [4.071, 6.216, 19.043], [3.774, 0.994, 16.877], [7.527, 6.961, 16.721], [6.357, 3.356, 13.457], [5.692, 7.667, 23.953], [2.191, 2.418, 23.955], [0.44, 8.963, 24.33], [5.551, 8.8, 20.283], [2.148, 0.181, 18.97], [2.84, 2.889, 18.284], [9.191, 0.942, 22.564], [2.185, 9.008, 20.212], [5.689, 8.915, 22.368], [7.299, 0.698, 18.602], [7.442, 4.775, 20.691], [5.692, 6.192, 22.562], [0.469, 2.438, 19.748], [7.438, 8.964, 24.327], [5.156, 9.864, 13.078], [7.441, 3.714, 24.329], [4.323, 6.63, 16.914], [0.438, 3.714, 24.326], [0.441, 5.082, 22.852], [9.192, 7.667, 23.956], [9.192, 6.194, 22.565], [0.564, 7.648, 20.268], [9.175, 3.502, 20.255], [3.134, 0.316, 14.491], [7.659, 2.22, 20.214], [7.524, 10.327, 16.889], [9.722, 1.468, 12.857], [8.267, 2.175, 14.801], [2.458, 3.426, 13.272], [10.241, 6.022, 12.369], [3.442, 7.426, 12.169], [2.436, 8.074, 18.332], [2.321, 8.125, 15.694], [1.727, 10.432, 13.475], [8.782, 8.633, 16.957], [0.492, 9.557, 17.101], [2.15, 5.325, 18.883], [9.004, 2.025, 17.806], [1.088, 1.663, 16.658], [8.813, 7.402, 19.028], [0.165, 10.325, 14.093], [2.687, 2.27, 16.67], [8.718, 3.14, 16.42], [5.526, 10.081, 18.766], [4.007, 7.626, 15.632], [3.936, 10.16, 20.724], [6.004, 7.213, 19.212]]}, "run_times": ["melt and quench of 2 cells with the learned potential PET-MAD, 64 runs (168 atoms): 2,280 to 5,525 s each on 4 vCPUs (AMD EPYC, Intel Xeon).", "r²SCAN relaxation, 128 runs (168 atoms): 89 to 735 s each on 16 vCPUs (AMD EPYC, Intel Xeon).", "HSE06 single point, 4 runs (168 atoms): 454 to 712 s each on 16 vCPUs (AMD EPYC)."]}